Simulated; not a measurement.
{"formula": "HoCo3Cu2", "space_group": "P6/mmm", "property": "altermagnetism and spin splitting", "method": {"name": "r²SCAN", "program": "our DFT code", "known_error": "Its classing of a given order agreed with a second analysis for all 137 antiferromagnets in our tests, so it is as sure as the calculated order and structure."}, "notes": ["The class leaves out the moments of the 4f electrons that are held in the core, and so holds only while those have no order of their own.", "The remaining notes are on the crystal's structure and ground state.", "Ho is calculated as trivalent, with its 4f electrons held in the core, so their moment and levels are left out. Its PAW file is pslibrary's, regenerated with an added f projector that was set by agreement with VASP.", "r²SCAN puts the magnetic metals Cr, Fe and Co too low in energy beside many of their compounds, so one that has been made can seem unstable, most of all where that element is among its competing phases.", "r²SCAN can give a metal moments that are too large, or that the real one lacks, and can choose the wrong order."], "values": {"is_altermagnet_without_4f_moments": false, "largest_spin_moment_within_a_sphere_without_4f_moments_μB": 1.73}, "structure": {"cell": {"a": 4.844, "c": 4.105}, "sites": [["Ho", "1a", 0, 0, 0], ["Co", "3g", 0.5, 0, 0.5], ["Cu", "2c", "1/3", "2/3", 0]], "relaxed_in": "r²SCAN", "starting_structure": "a calculated one from the Materials Project"}, "ground_state": {"method": "r²SCAN", "program": "our DFT code", "energy_above_hull_meV_per_atom": 41, "magnetic_order_without_4f_moments": "antiferromagnetic"}, "notes_on_the_results": {"notes": ["In the calculated order, spins are parallel out to 2.42 Å, and opposed in all of the Co–Co pairs at 4.11 Å and in none at 4.19 Å. The real crystal's pattern can be another.", "It isn't an altermagnet, since a translation takes one spin's atoms to the other's, which makes the two spins' bands the same at every k-point. None of the orders that were searched is one."]}}